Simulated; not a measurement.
{"formula": "La2Rh3IrSn4", "space_group": "P-4m2", "property": "Mössbauer parameters", "of": {"nucleus": "119Sn"}, "method": {"name": "r²SCAN", "program": "dft", "known_error": "In our tests its isomer shifts missed 27 measured ones by 0.12 mm/s on average, and its splittings were typically a quarter off, and too large for tin(II)."}, "notes": ["The parameters are for atoms at rest. Velocities are for the γ ray of 23.87 keV. The splitting has the sign of eQVzz, for the excited level's tabulated quadrupole moment Q of −132 mb (Stone, IAEA, INDC(NDS)-0833, 2021). A site's number counts its element's sites in the structure's order.", "The isomer shift is against CaSnO₃ or SnO₂, from the density at the nucleus by a straight line that is fitted to the measured shifts of 27 sites. How well it ranks similar crystals hasn't been tested.", "Spin–orbit coupling is left out, which can move the gradients at and beside Ir and Sn. In our tests it moved some heavy elements' by next to nothing, and Bi's in Bi₂Se₃ by over half."], "values": {"sites": {"Sn1": {"isomer_shift_mm_per_s": 1.65, "quadrupole_splitting_mm_per_s": 0.78, "Vzz_1e21_V_per_m2": -9.42, "asymmetry": 0, "Vzz_axis": "along c"}, "Sn2": {"isomer_shift_mm_per_s": 1.65, "quadrupole_splitting_mm_per_s": 0.76, "Vzz_1e21_V_per_m2": -9.22, "asymmetry": 0, "Vzz_axis": "along c"}, "Sn3": {"isomer_shift_mm_per_s": 1.61, "quadrupole_splitting_mm_per_s": 0.58, "Vzz_1e21_V_per_m2": -6.79, "asymmetry": 0.48, "Vzz_axis": "along c (towards a neighbouring Rh)"}}, "mean_isomer_shift_mm_per_s": 1.63}, "structure": {"cell": {"a": 4.505, "c": 10.752}, "sites": [["La", "2g", 0, 0.5, 0.2475], ["Rh", "1a", 0, 0, 0], ["Rh", "2g", 0, 0.5, 0.6306], ["Ir", "1b", 0.5, 0.5, 0], ["Sn", "1c", 0.5, 0.5, 0.5], ["Sn", "1d", 0, 0, 0.5], ["Sn", "2g", 0, 0.5, 0.8711]], "relaxed_in": "r²SCAN", "starting_structure": "a calculated one from the Alexandria database"}, "ground_state": {"method": "r²SCAN", "program": "dft", "energy_above_hull_meV_per_atom": 11, "magnetic_order": "none"}, "notes_on_the_results": {"notes": ["By Löwdin's projections, Sn1's valence shell holds 1.32 s and 2.72 p electrons, of which the p orbital along the axis of Vzz holds 1.01 electrons, and the two across it 0.86 each on average; Sn2's valence shell holds 1.33 s and 2.72 p electrons, of which the p orbital along the axis of Vzz holds 1.00 electrons, and the two across it 0.86 each on average; Sn3's valence shell holds 1.35 s and 2.82 p electrons, of which the p orbital along the axis of Vzz holds 0.97 electrons, and the two across it 0.93 each on average. These counts move charge from anions to cations, so they compare only between sites with like neighbours, and to about 0.03 electron. In our tests an imbalance of under 0.2 electron followed the gradient poorly. In a few test crystals an s electron was worth about +3.6 mm/s of shift, and a p electron −0.4."]}, "run_times": {"this_property": ["r²SCAN single point with electric field gradients (10 atoms, 1,800 k-points): 29 s on 16 vCPUs (AMD EPYC).", "r²SCAN single point with electric field gradients (10 atoms, 800 k-points): 39 s on 4 vCPUs (AMD EPYC).", "r²SCAN single point (10 atoms, 384 k-points): 37 s on 4 vCPUs (AMD EPYC).", "Together these used 13 vCPU-minutes."]}}